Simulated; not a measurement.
{"formula": "CdAl4Sb4S", "space_group": "R3m", "property": "point defect", "of": {"defect": "S vacancy"}, "method": {"name": "r²SCAN+rVV10 supercell at one k-point, searched from several starting structures in PBEsol, corrected for its size, and set against HSE06's band edges", "program": "VASP 6.6.1, with our DFT code for the band edges and the permittivity, and pydefect 0.10.1 for the correction", "known_error": "Seven anion vacancies' levels were 0.6 eV from measured ones on average; formation energies were 0.5 eV off for Schottky and Frenkel pairs, nearly all in halides, and a like calculation of neutral oxygen vacancies was 0.8 eV off."}, "notes": ["Charges from +2 to 0 were calculated, in a supercell of 70 atoms whose images lie 11.4 Å apart. There, at one mean-value k-point, away from Γ, VASP relaxed seven defect structures with PBEsol, and then, with r²SCAN+rVV10, the best at each charge that the defect held. A relaxation stops, often at its first step in the second functional, once it is predicted to gain under 4 meV more in the first or 8 meV in the second, and that gain is counted. One that runs out of steps may have up to 50 meV left. The size correction (after Kumagai and Oba) uses a static permittivity of 11.3.", "The remaining notes are on the crystal's structure and ground state.", "Without spin–orbit coupling, a narrow gap in r²SCAN+rVV10 of a compound of Sb, Te, Hg or Tl can be too wide as well as too narrow.", "With spin–orbit coupling a gap in r²SCAN+rVV10 is usually too narrow, so it needn't be nearer the real one than the gap without."], "caution": "Some of these results are doubtful; see the notes after them.", "values": {"host_band_gap_eV": 1.34, "stable_charges": null, "transition_levels": null, "formation_energy_with_fermi_level_at_valence_band_top_eV": {"+2": 1.56, "+1": 1.75, "0": 1.5}, "formation_energy_with_fermi_level_in_mid_gap_eV": 1.5, "growth_for_these_energies": {"favours_the_defect": "most", "chemical_potentials_from_elements_at_0_K_eV": {"S": -1.89}, "in_equilibrium_with": ["the phases into which the crystal would decompose, in its place", "elemental Cd", "solid Al₂S₃ from the Materials Project", "solid AlSb from the Materials Project", "solid CdSb from the Materials Project"]}}, "structure": {"cell": {"a": 4.325, "c": 52.529}, "sites": [["Cd", "3a", 0, 0, 0], ["Al", "3a", 0, 0, 0.1961], ["Al", "3a", 0, 0, 0.3936], ["Al", "3a", 0, 0, 0.5973], ["Al", "3a", 0, 0, 0.7948], ["Sb", "3a", 0, 0, 0.1452], ["Sb", "3a", 0, 0, 0.5465], ["Sb", "3a", 0, 0, 0.744], ["Sb", "3a", 0, 0, 0.9475], ["S", "3a", 0, 0, 0.3504]], "relaxed_in": "r²SCAN+rVV10", "starting_structure": "a calculated one, made by putting other elements into a structure from the Materials Project or the Crystallography Open Database and relaxing it with the learned potential PET-OMat"}, "ground_state": {"method": "r²SCAN+rVV10", "program": "our DFT code", "energy_above_hull_meV_per_atom": 16, "magnetic_order": "none"}, "notes_on_the_results": {"notes": ["Aligned by the mean electrostatic potential, HSE06's valence-band top lies 0.20 eV below r²SCAN+rVV10's, and its conduction-band bottom 0.18 eV above r²SCAN+rVV10's, whose gap is 0.97 eV with the supercell's settings. These values leave out spin–orbit coupling, which narrows the ground state's gap by 0.20 eV. Unless it is said below, a deep level stays put while those edges move, so its depth changes by that edge's shift.", "The defect is neutral at every Fermi level, with no level in the gap. No positive state was found to be stable in the gap (though the crossing (+2/0) lies only 0.03 eV inside the valence band).", "At a charge of 0, its nearest Al (at first 2.27 Å away) moves about 0.4 Å inwards, and its 3 nearest Cd (at first 2.65 Å away) move by up to 0.5 Å outwards and 0.8 Å inwards.", "At a charge of +2 it or the atoms near it can rearrange, but the best such structure that was found misses being stable by 0.05 eV where it comes nearest: its nearest Al (at first 2.27 Å away) moves about 0.55 Å outwards, and its 3 nearest Cd (at first 2.65 Å away) move about 0.65 Å outwards.", "These energies put the crystal 16 meV per atom above its competing phases of other formulas, which is within the functional's error, so it is taken as level with them, which narrows the chemical potentials' range or fixes them.", "No run was made at a negative charge, since the search stops where PBEsol shows no level of the defect's own for more electrons, so such a state isn't ruled out. Not every starting structure settled in the search for a distortion that traps an electron at a charge of +2, so a lower state at a charge of +1 may have been missed.", "These further numbers aren't settled. At a charge of +1 the search for a trapped electron found one that is bound by 0.84 eV, but its level reached the gap's other edge, where this method can't follow it. The distortion that traps the electron costs 0.27 eV, so that its light would peak at 0.23 eV.", "A separate search, for the crystal's doping limits, found this defect lower, with a formation energy at the valence-band top of 2.60 eV at a charge of −1 and 3.67 eV at −2. So which charges are stable isn't settled, nor is any level or energy that this undercuts.", "These numbers aren't settled, and are only for information. The charges that came out stable are 0."]}, "run_times": {"this_property": ["Our DFT code, r²SCAN single point, 2 runs (10 atoms): 10 s (49 k-points) and 15 s (169 k-points) on 4 vCPUs (AMD EPYC).", "Our DFT code, r²SCAN single point with band energies, 2 runs (10 atoms, 49 k-points): 8 s (bands at 3 k-points) and 13 s (bands at 28 k-points) on 4 vCPUs (AMD EPYC).", "Our DFT code, HSE06 single point (10 atoms, 64 k-points): 55 s on 16 vCPUs (Intel Xeon).", "Our DFT code, r²SCAN single point with band energies (10 atoms, 100 k-points, bands at 4 k-points): 16 s on 4 vCPUs (Intel Xeon Platinum 8124M).", "Our DFT code, r²SCAN DFPT Γ-point phonons, permittivity and Born charges with their ground state (10 atoms, 100 k-points, 200-point k-mesh for the density and further k-points of its own for the field's response): 5.7 min on 4 vCPUs (Intel Xeon 6975P-C).", "pydefect, finite-size charge corrections, 9 runs: 2 to 3 s each on 4 vCPUs, summing to 19 s.", "Its runs, timed or not, include those on the perfect crystal, and any on an element, but not those behind its hull of competing phases."]}}